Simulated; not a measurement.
{"formula": "Gd2GeI2", "space_group": "P-3m1", "property": "magnetocrystalline anisotropy and orbital moments", "method": {"name": "r²SCAN with spin–orbit coupling, in the projected form, by second variation, and then self-consistently", "program": "dft", "known_error": "On insulators of Gd and Eu in our tests, the results that passed our checks missed the measured anisotropy by up to 0.4 meV for each such atom. r²SCAN has no unique form for spins that can tilt. On 60 random magnets with small cells, in the DFT code but with older PAW data and coarser k-meshes, the spin–orbit part in its multicollinear form, which we trust less, differed from the projected form's by a median of 21%, and had the other sign for 6."}, "notes": ["A half-filled f shell has next to no orbital moment, so its own anisotropy is small. In our tests on gadolinium and on compounds of it and of europium, the results that passed our checks missed the measured anisotropy by up to 0.4 meV for each such atom in insulators, in r²SCAN, and by up to 1.8 in metals, in PBEsol.", "The anisotropy is for 0 K, and includes the dipolar energy. We haven't tested the orbital moments against measurements.", "The remaining notes are on the crystal's structure and ground state.", "r²SCAN+rVV10 can choose the wrong magnetic order, or give one to a crystal that really has none."], "caution": "The crystal's structure or ground state is in some doubt; see the notes after the results.", "structure": {"cell": {"a": 4.253, "c": 10.645}, "sites": [["Gd", "2d", "1/3", "2/3", 0.1484], ["Ge", "1a", 0, 0, 0], ["I", "2d", "1/3", "2/3", 0.6627]], "relaxed_in": "r²SCAN+rVV10", "starting_structure": "a calculated one from the Open Quantum Materials Database"}, "values": {"anisotropy_constant_MJ_per_m3": 0.11, "anisotropy_energy_meV_per_magnetic_atom": 0.06, "easy_axis": "a", "hard_axis": "[0.50 1 −0.03]", "direction_is_clear_of_the_known_error": false, "orbital_moments_μB": {"spins along a": {"Gd": 0.008}, "spins along [0.13 0.26 1]": {"Gd": 0.008}}}, "ground_state": {"method": "r²SCAN+rVV10", "program": "dft", "energy_above_hull_meV_per_atom": 0, "magnetic_order": "antiferromagnetic"}, "notes_on_the_results": {"notes": ["In the calculated order, spins are opposed in 1/3 of the Gd–Gd pairs at 4.00 Å and in 2/3 at 4.25 Å. The real crystal's pattern can be another.", "Spin–orbit coupling is added to the collinear state by second variation, and then self-consistently. In r²SCAN the spin moments within atomic spheres are Gd ±7.05 μB. Without spin–orbit coupling, and on a rough k-mesh, the gap is about 0.4 eV. With the coupling, the narrowest in the self-consistent runs is 0.29 eV.", "The easiest direction comes out as a. Spins along [0.13 0.26 1] cost 0.060 meV per magnetic atom more, and along [0.50 1 −0.03], the hardest, 0.308. The barrier between the first two is K = 0.115 MJ/m³, to within about 0.010 from the k-points and their smearing. K is less than semilocal functionals can miss by for half-filled f shells, so which direction is easier isn't settled. The order has less symmetry than the crystal, and this is for the domain whose spins are reversed by the shortest step along [110] and kept by that along a.", "In meV per magnetic atom, the energy along [0.13 0.26 1] less that along a is made of +0.0295 from spin–orbit coupling in second variation, +0.0013 from making it self-consistent and +0.0290 from the dipolar fields between the atoms (without a sample's shape). Half the change in each element's spin–orbit energy is Gd +0.0223, Ge −0.0092, I +0.0176. That splits what two elements cause together equally between them, and would add up to the first part if second order were exact.", "Orbital moments are means over a site's atoms, projected on orthogonalised (Löwdin) atomic orbitals, in second variation, and positive where parallel to the atom's spin.", "The dipolar part is summed over the spin density of the run without spin–orbit coupling. It leaves out each atom's field on itself, taking an atom to be all the points that lie nearest to it. With touching spheres as the atoms, it would be +0.0293 meV per magnetic atom, in place of +0.0290.", "In its projected form, r²SCAN sees the spin density only along the direction that is being tested, so a tilt of the spins away from that direction has no exchange field.", "The finest k-mesh has 576 points, with a smearing of 0.05 eV. The directions are compared by their free energies at that smearing. The PAW data and the cutoff, of 429 eV, are the defaults of the DFT code.", "The remaining notes are on the crystal's structure and ground state.", "In r²SCAN+rVV10, a gap as narrow as this crystal's is often half the real one, or less."]}, "run_times": {"this_property": ["r²SCAN single point (10 atoms, 72 k-points, spin-polarised): 8 s on 16 vCPUs (Intel Xeon).", "NumPy and SciPy, dipolar sum over the spin density: 2 s on 16 vCPUs (Intel Xeon).", "r²SCAN single point with force-theorem magnetic anisotropy, continued from the converged state (10 atoms, 72 k-points, 576-point k-mesh for the non-self-consistent bands, spin-polarised): 79 s on 16 vCPUs (Intel Xeon).", "r²SCAN+SOC single point, 4 runs (10 atoms, 576 k-points, non-collinear): 2.0 to 2.7 min each on 16 vCPUs (Intel Xeon), summing to 8.8 min.", "Together these used 2.7 vCPU-hours."]}}